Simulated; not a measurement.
{"step": "AlHI2* → AlHI* + I*", "face": "Mo(110)", "about": "Part of a network of reactions for the thermal atomic layer deposition of Mo on itself. The slab was cut from the crystal at rev-vdW-DF2's lattice (a = 3.149 Å), and is 6.7 Å thick, with its lowest 50% of atoms held. In rev-vdW-DF2's tests of this slab with Cl, CO and an adatom, a finer k-mesh than the energies' moved an energy of adsorption by up to 0.03 eV (1.5%), a wider cell (where the site was the same) by 0.02 eV (0.8%), and more held layers by 0.02 eV (0.9%), where the percentages are of those energies' mean size. ", "method": "Plane-wave PAW DFT in our DFT code. rev-vdW-DF2 made the structures and vibrations, from starts that learned potentials proposed, and r²SCAN+rVV10, optB88-vdW and RPBE are single points on those structures. optB88-vdW is close kin to rev-vdW-DF2, so their agreement shows little, and RPBE has no dispersion, so it binds large fragments too weakly. A star marks what is adsorbed. Each fragment is alone in its cell on a clean face, where a film that grows is crowded and rough. Energies are electronic, with no zero-point energy unless they say so. The slab is Mo64, with its lowest 32 atoms held, in a cell of 1.12 nm² by 22.5 Å, with a dipole correction. Its k-mesh is 2×2 shifted for structures and 3×3 for energies, which are extrapolated from a Gaussian smearing of 0.2 eV. Each energy had a search for lower electronic states. rev-vdW-DF2's also tested for a magnet, and the other methods have spin only where it found one. Wavenumbers are with the slab held still, so by the reduced mass the stretch of a bond to one of its atoms is too low, by up to about half where that atom is much the lighter. Reactants and products are each at their lowest found, and apart, from runs that aren't among those timed here. Free molecules and solids were relaxed in rev-vdW-DF2 too, in cells and meshes of their own, and each method has one cutoff for them and the slab. Atoms count as bonded within 1.22 times the sum of their covalent radii plus 0.1 Å, and hollows of different stacking aren't told apart.", "search": "The learned potential PET-MAD began 18 scans and 40 guesses with the bonds half made, and refined the lowest, which it also tried at 24 other places. Another learned potential climbed from 32 copies of the lowest tops. A second search began from a low pose of AlHI2* that DFT had relaxed, and DFT also tried pulling that apart. DFT tried 3 of the lowest paths, and a lower one may exist. Moves between sites and conformers are taken to be faster than the step. One calculator jumped between all these structures, which is the likely cause of any warning on its trajectory's energy.", "known_errors": ["Against 15 barriers of small molecules on Ru, Rh, Ir and NiAl, derived from measurements (three are those of functionals that match molecular beams, one of them RPBE), the mean absolute error was 0.41 eV (46% of the mean size) in rev-vdW-DF2, 0.50 (55%) in r²SCAN+rVV10, 0.35 (39%) in optB88-vdW and 0.16 (18%) in RPBE. On average rev-vdW-DF2 put the 7 from the gas 0.56 eV (77%) too low, the 5 splittings on the surface 0.29 eV (31%) too low and the 3 recombinations 0.28 eV (22%) too high. In rev-vdW-DF2, 29 differences between them of over 0.2 eV (0.87 on average) were 58% off, and 86% had the right sign. So rev-vdW-DF2 missed our pass mark (0.2 eV and 25%, with differences under 50% off and 85% right in sign). RPBE met it. Trends between faces are barely tested. No measured case had a halogen, a precursor or a large ligand, or was on Mo or a silicide.", "In all 26 whole reactions that were checked against tabulated enthalpies (of metal halides, carbonyls and RuO₄), all four methods put the way from the gaseous precursor to the film too far uphill, by a mean 1.6 to 1.9 eV a molecule (47% to 57% of the mean size). Their spread doesn't show this error, and how it's shared among the steps is unknown.", "A random 162 steps were searched again on PET-MAD alone, about three times as hard and from another seed. In rev-vdW-DF2 its top was over 0.1 eV lower (about 14% of a typical barrier) in 24, and that much higher in 11. Only 10 of the lower ones were converged saddles that lead to the products, and those were at most 0.5 eV lower.", "As a test of the program alone, VASP made r²SCAN+rVV10 single points on the same structures for 1099 steps of smaller fragments without spin. Its barriers differed from our DFT code's by a mean 0.004 eV (0.6% of their mean size), and by at most 0.03."], "outcome": "The top is a saddle that was converged on DFT's forces, with a negative curvature along its mode. DFT relaxations from its two sides gave the structures before and after it. Those could stop at 0.05 eV/Å, so either may be a shelf and no true minimum. The Al–I distance is already 3.29 Å in the minimum before this saddle, as such a bond is stretched in the reactant too.", "top_above_the_reactants_eV": {"rev-vdW-DF2": 0.17, "r²SCAN+rVV10": 0.22, "optB88-vdW": 0.14, "RPBE": 0.14, "range": "0.08 eV, 48% of their mean size (0.08 eV without RPBE)"}, "top_above_the_free_molecule_eV": {"rev-vdW-DF2": -4.02, "r²SCAN+rVV10": -4.36, "optB88-vdW": -3.9, "RPBE": -2.7, "range": "1.66 eV, 44% of their mean size (0.46 eV without RPBE)", "signs": "agree"}, "rates": {"about": "By transition-state theory, at kT/h over the highest in free energy of the top and the two sides, with no tunnelling, diffusion or count of equivalent paths. Where two fragments meet, a constant is per site, and is to be multiplied by both coverages. The adsorbate's atoms vibrate harmonically on a rigid slab, with imaginary modes and those under 50 cm⁻¹ raised to that, which understates the entropy of what is loosely bound.", "°C": [200, 300, 400], "forward": {"rev-vdW-DF2_zero_point_change_to_the_top_eV": -0.01, "rev-vdW-DF2_prefactor_over_the_top_at_300_°C_per_s": "1.8e+12", "log10_rate_constant_per_s": {"rev-vdW-DF2": [10.5, 10.8, 11.0], "r²SCAN+rVV10": [10.0, 10.4, 10.7], "optB88-vdW": [10.9, 11.1, 11.3], "RPBE": [10.8, 11.1, 11.3], "range": [0.9, 0.7, 0.6], "range_without_RPBE": [0.9, 0.7, 0.6]}}, "backward": {"rev-vdW-DF2_zero_point_change_to_the_top_eV": 0.0, "rev-vdW-DF2_prefactor_over_the_top_at_300_°C_per_s": "1.8e+12", "log10_rate_constant_per_s": {"rev-vdW-DF2": [8.3, 9.0, 9.5], "r²SCAN+rVV10": [8.3, 9.0, 9.5], "optB88-vdW": [8.8, 9.4, 9.9], "RPBE": [9.2, 9.8, 10.1], "range": [0.9, 0.8, 0.6], "range_without_RPBE": [0.5, 0.4, 0.4]}}, "from_the_gas": {"about": "Of an ideal gas that is trapped at every collision, and then either leaves or takes this step, on 15 sites a nm².", "collisions_per_site_and_s_at_10_Pa": [4800.0, 4400.0, 4000.0], "log10_chance_per_collision": {"rev-vdW-DF2": [0.0, 0.0, 0.0], "r²SCAN+rVV10": [0.0, 0.0, 0.0], "optB88-vdW": [0.0, 0.0, 0.0], "RPBE": [0.0, 0.0, 0.0], "range": [0.0, 0.0, 0.0], "range_without_RPBE": [0.0, 0.0, 0.0]}}}, "in_rev-vdW-DF2": {"apart": {"AlHI2*": "Al to 3 Mo; I to 3 Mo (×2)", "AlHI*": "Al to 3 Mo; H to 1 Mo; I to 3 Mo", "I*": "I to 3 Mo"}, "along_the_path": {"before": {"eV_against_the_top_on_the_structures_mesh": -0.17, "parting_Al1–I4_Å": 3.29, "bonded": "Al to 3 Mo; I to 3 Mo (×2)"}, "top": {"eV_against_the_top_on_the_structures_mesh": 0.0, "parting_Al1–I4_Å": 3.77, "bonded": "Al to 3 Mo; I to 3 Mo; I to 2 Mo"}, "after": {"eV_against_the_top_on_the_structures_mesh": -0.29, "parting_Al1–I4_Å": 4.57, "bonded": "Al to 3 Mo; I to 3 Mo (×2)"}}, "at_the_top": {"bonds_to_the_slab_Å": {"Al1–Mo(s)": [2.68, 2.7, 2.77], "I3–Mo(s)": [2.8, 2.89, 2.94], "I4–Mo(s)": [2.78, 2.81]}, "own_bonds_Å": {"Al1–H2": 1.6, "Al1–I3": 3.11}, "bader_charge_e": -0.42, "bader_charges_e": {"Al1": 1.09, "H2": -0.69, "I3": -0.42, "I4": -0.39}, "work_function_eV": {"clean": 4.84, "with_it": 4.58}, "d_band_centre_of_the_bonded_atoms_when_clean_eV": -0.21, "largest_move_of_a_slab_atom_Å": 0.11, "wavenumbers_cm-1": "44i 46 65 73 100 117 121 141 273 371 449 1834", "structure_Å": "Al1 0.00 0.00 2.15; H2 0.01 0.19 3.73; I3 -3.10 -0.13 2.34; I4 2.49 2.81 2.42; Mo(s) -1.48 -1.13 0.09; Mo(s) 1.23 -1.14 0.03; Mo(s) 0.32 1.55 -0.02; Mo(s) -4.27 -1.09 -0.01; Mo(s) -2.41 1.52 0.06; Mo(s) 3.11 1.43 0.05; Mo(s) 2.06 4.13 0.02"}}, "notes": ["No barrier was sought between the gas and its adsorbed state."], "run_times": ["a search for a fragment's poses with the learned potential PET-MAD (68 atoms): 313 s on 16 vCPUs (AMD EPYC).", "a search for a step's saddles with the learned potential PET-MAD, 2 runs (68 atoms): 374 to 715 s each on 16 vCPUs (AMD EPYC, Intel Xeon).", "rev-vdW-DF2 search for a saddle and its ends in our DFT code, with the learned potential PET-MAD choosing the steps, 4 runs (68 atoms): 683 to 2,417 s each on 16 vCPUs (AMD EPYC, Intel Xeon).", "rev-vdW-DF2 relaxation of a slab in our DFT code (64 atoms): 29 s on 16 vCPUs (AMD EPYC).", "rev-vdW-DF2 single point on a slab in our DFT code, with a search for lower electronic states, 3 runs (64 to 68 atoms): 19 to 353 s each on 16 vCPUs (AMD EPYC).", "r²SCAN+rVV10 single point on a slab in our DFT code, with a search for lower electronic states, 2 runs (64 to 68 atoms): 123 to 124 s each on 16 vCPUs (AMD EPYC).", "optB88-vdW single point on a slab in our DFT code, with a search for lower electronic states, 2 runs (64 to 68 atoms): 37 to 50 s each on 16 vCPUs (AMD EPYC).", "RPBE single point on a slab in our DFT code, with a search for lower electronic states, 2 runs (64 to 68 atoms): 32 to 51 s each on 16 vCPUs (AMD EPYC).", "searches for saddles and their ends with a learned potential, and not DFT (68 atoms): 24 s on one shared H100.", "rev-vdW-DF2 force constants of an adsorbate by finite differences in our DFT code (68 atoms): 564 s on 16 vCPUs (Intel Xeon)."]}